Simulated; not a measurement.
{"property": "XPS core-level shifts at a defect", "host": "rutile TiO₂", "formula": "TiO2", "space_group": "P4_2/mnm", "defect": "a vacancy of O", "symbol": "v_O(+2)", "charge": 2, "series": ["Core-level shifts of the host's atoms around native defects in rutile TiO₂"], "method": "Every value is calculated by DFT, and not measured, in the plane-wave PAW program VASP 6.6.1. The cell has 144 sites, on a lattice from r²SCAN in our DFT code, with one mean-value k-point, a cutoff of 410 eV and the PAW files O and Ti_sv. The start is the lowest state of this charge in an earlier search of many sites, shapes and spins, in r²SCAN and HSE06. Its relaxation is in the meta-GGA r²SCAN, as a closed shell. That state's bonds, charges and core levels are used to choose at most three atoms, within 5.5 Å of the defect. On that structure, r²SCAN, the screened hybrid HSE06 and the GGA PBEsol give each one's binding energy as the difference of two total energies (ΔSCF), without and with a whole core hole. Its electron leaves the cell, the valence electrons relax, and the atoms and the other core electrons are held. The hole has no spin, and there is no spin–orbit coupling. Such an energy holds a constant of the PAW file, so only its shift is given, from a reference in the same supercell. Our own code aligns each cell with the perfect one by its far atoms' core levels, and takes out the potential of a charged defect's images, as Kumagai and Oba's point charges (Phys. Rev. B 89, 195205) in the crystal's calculated static permittivity. Bader charges are from critic2, with the smooth valence density summed in the whole density's basins, so they can differ from all-electron ones. The warm-ups start from neutral atoms' density, which in a charged cell draws a harmless warning from VASP's mixer (BRMIX).", "definitions": "A positive shift is to a higher binding energy. It's that between two peaks of one sample, with one Fermi level, in the limit of few defects. A defect that moves the Fermi level also moves all the peaks together, which isn't counted. A charged defect's own potential is counted, with no screening by free carriers or by a nearby defect of the other sign. The initial-state part is from the Kohn–Sham core level in the ground state, and the screening part is the rest, which is negative where the electrons screen the hole better than at the reference. The final state is the one that an SCF with a closed shell reached, and there are no satellites, widths or intensities. Few atoms lie beside a dilute defect, so a shift doesn't show that its peak could be seen. A small v is a vacancy.", "lab_check": "This method missed its lab check, whose mark was a mean miss of 25%. On 36 shifts of a host's atom with one or two known bonds changed, r²SCAN's mean miss was 0.63 eV, or 56% of the measured shifts' mean size (59% in HSE06 and 52% in PBEsol). Of the 34 that were measured at 0.3 eV or more, it gave 33 the right sign and 1 almost no shift, but it gave the smaller shift of Si–H in silicon the wrong sign. All are lines of O, C, Si, Ge or As, so no metal's line was checked, and none was measured at a lone defect in a bulk crystal. They are of the same bond at a surface, at an interface or in a film, where its strain, screening and charge differ. Our shift was too large in 13 of the 14 where our defect was charged (mostly O–H), and too small in 15 of the 22 where it was neutral. On 6 shifts between two forms of a guest, mostly in heavily doped or implanted samples, r²SCAN's mean miss was 2.55 eV (89%), with every sign right. Most of that miss is from two shifts in SiO₂ between forms of opposite charge, which it made about 2.5 times too large.", "known_error": "In our tests in r²SCAN, a cell about twice as large moved 35 shifts at 16 charged defects by a mean 0.02 eV (1.5% of their mean size) and at most 0.08, and 12 shifts at 6 neutral ones by a mean 0.04 eV (6%) and at most 0.15, at a deep defect in silicon. A cutoff of 600 eV with harder PAW files for the light elements moved 20 shifts by a mean 0.01 eV (0.7%). Like atoms' core levels in the perfect cells differ by up to 0.04 eV, and mostly by under 0.01, so a shift of under 0.1 eV means little. Searching 61 defects again, with three times the random moves, found a lower state at 7 of their 183 stable charges (4%).", "lines": [{"line": "Ti 2p", "atom": "Ti3", "which": "the Ti whose bonds the defect changes most, or one of several such, which is on or near a site of its own, 2.3 Å from the nearest part of the defect", "neighbours_in_r²SCAN": "5 O at 1.78 to 1.93 Å", "Bader_charge_in_r²SCAN_e": 2.27, "against": "the line of Ti in the perfect crystal", "shift_eV": {"r²SCAN": -0.3, "HSE06": -0.36, "PBEsol": -0.28}, "agreement_between_methods": "The three methods agree on the sign. They span 0.08 eV, or 26% of their mean size.", "parts_in_r²SCAN_eV": {"initial_state": -0.43, "screening": 0.13}, "alignment_and_images_included_in_r²SCAN_eV": -0.06, "reference_sites_in_r²SCAN": [{"neighbours": "6 O at 1.95 to 1.98 Å", "Bader_charge_e": 2.34}]}, {"line": "O 1s", "atom": "O19", "which": "of the O at and around the defect, the one with the largest initial-state shift, which is on or near a site of its own, 4.0 Å from the nearest part of the defect", "neighbours_in_r²SCAN": "3 Ti at 1.78 to 1.98 Å", "Bader_charge_in_r²SCAN_e": -1.14, "against": "the line of O in the perfect crystal", "shift_eV": {"r²SCAN": 0.63, "HSE06": 0.66, "PBEsol": 0.58}, "agreement_between_methods": "The three methods agree on the sign. They span 0.08 eV, or 13% of their mean size.", "parts_in_r²SCAN_eV": {"initial_state": 0.45, "screening": 0.18}, "alignment_and_images_included_in_r²SCAN_eV": -0.06, "reference_sites_in_r²SCAN": [{"neighbours": "3 Ti at 1.95 to 1.98 Å", "Bader_charge_e": -1.17}]}], "structure_in_r²SCAN": {"shape": "A 3-fold site of O is empty.", "largest_force_eV_per_Å": 0.03, "triplet_above_the_closed_shell_at_this_structure_and_k_point_eV": 2.4, "nearest_and_most_shifted_atoms": {"columns": "atom, x, y and z (Å from the defect's middle), Bader charge (e), and initial-state shift (eV; O 1s and Ti 2p) from its own site in the perfect crystal, or for one of the defect's own atoms from its reference", "rows": ["Ti1 -1.056 -1.057 -1.669 +2.27 -0.37", "Ti2 -1.054 -1.056 1.671 +2.27 -0.37", "Ti3 1.597 1.595 -0.001 +2.27 -0.43", "O4 -1.701 -1.702 0.001 -1.20 +0.00", "O5 0.463 2.228 1.425 -1.18 +0.04", "O6 0.463 2.229 -1.426 -1.18 +0.04", "O7 2.232 0.463 1.426 -1.18 +0.04", "O8 2.233 0.463 -1.427 -1.18 +0.04", "O9 0.492 -2.245 1.465 -1.18 +0.02", "O10 -2.247 0.488 1.467 -1.18 +0.02", "O11 -2.247 0.488 -1.466 -1.18 +0.02", "O12 0.491 -2.246 -1.467 -1.18 +0.02", "O13 -0.033 -0.034 2.943 -1.16 +0.06", "O14 -0.034 -0.035 -2.942 -1.16 +0.06", "O15 -1.815 2.808 0.000 -1.16 -0.12", "O16 2.813 -1.813 0.000 -1.16 -0.12", "O17 -1.837 -1.838 -3.048 -1.11 +0.45", "O18 -1.836 -1.838 3.050 -1.11 +0.45", "O19 2.855 2.853 0.000 -1.14 +0.45"]}, "primitive_cell_Å": ["0.0000 0.0000 2.9532", "4.5962 0.0000 0.0000", "0.0000 4.5962 0.0000"], "supercell_matrix": [[3, 0, 2], [-3, 2, 0], [-3, 0, 2]], "nearest_image_Å": 12.8}, "run_times": ["r²SCAN relaxation in VASP, with core levels and a triplet's single point (143 atoms): 767 s on 16 vCPUs (Intel Xeon).", "r²SCAN relaxation of the perfect cell in VASP, with core levels and Bader charges (144 atoms): 364 s on 16 vCPUs (AMD EPYC).", "r²SCAN single point in VASP, and its Bader charges in critic2, 2 runs (143 to 144 atoms): 256 to 403 s each on 16 vCPUs (AMD EPYC).", "r²SCAN single points without a core hole and with each, in VASP, from a semilocal warm-up, 3 runs (143 to 144 atoms): 408 to 1,293 s each on 16 vCPUs (AMD EPYC, Intel Xeon).", "HSE06 single point without a core hole, in VASP, from a semilocal warm-up, 2 runs (143 to 144 atoms): 1,657 to 2,270 s each on 16 vCPUs (AMD EPYC).", "HSE06 single point with a core hole, in VASP, from a semilocal warm-up, 4 runs (143 to 144 atoms): 1,899 to 3,066 s each on 16 vCPUs (AMD EPYC).", "PBEsol single points without a core hole and with each, in VASP, from a semilocal warm-up, 3 runs (143 to 144 atoms): 265 to 583 s each on 16 vCPUs (AMD EPYC, Intel Xeon).", "PBEsol single point without a core hole, in VASP, from a semilocal warm-up (144 atoms): 177 s on 16 vCPUs (AMD EPYC)."]}